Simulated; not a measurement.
{"formula": "La8RuRhPt2", "space_group": "P2/m", "property": "orbital make-up of the electronic states", "method": {"name": "r²SCAN, with Löwdin's projections of the states", "program": "our DFT code", "known_error": "In our tests on 61 crystals, our DFT code and VASP agreed within 0.05 eV on a centre and 1 point on a share nine times in ten, but another choice of orbitals often changes a share by 10 to 60% of itself, and typically moves a centre by 0.1 eV, or by 0.3 for an early metal's d and 0.7 for a metal's p."}, "notes": ["Our DFT code projects the states on free atoms' orbitals, made orthogonal by Löwdin's method, and our own script averages over energy, so counts and shares are approximate.", "A shell's centre is the mean energy of the middle 80% of its filled states, over all its element's atoms, and its marks are the means around their 10% and 90% points. Its count includes its share of the bonds, so a formally empty shell has one too.", "Energies are from the Fermi level, and states are counted down to −12 eV, or −17 for La 5d. A shell may have gaps between its marks, so its centre is a mean and needn't be a level. Weight in a distant band can pull a mark far out, and the centre too.", "Densities of states are of both spins, and are converged to about 5%, except beside narrow peaks and in dips. Those at the Fermi level are averaged over about 0.1 eV, so beside a steep edge they take in its tail.", "The rest of the states lies in shells that aren't named, such as most elements' outer s, or in no orbital, as between the atoms. Most metals' empty p shells aren't projected on, so their neighbours' counts and shares take in part of that weight.", "The d shell of La is wide enough to take in part of the neighbours' states, so its weight in the filled states and at the Fermi level can be too high.", "The f shell of La is empty in the free atom, so its count is mixed in from other states, and its weight in the filled states and at the Fermi level depends much on the projection.", "These states are calculated without spin–orbit coupling, which would split Pt 5d."], "structure": {"cell": {"a": 6.453, "b": 8.752, "c": 6.981, "beta": 92.35}, "sites": [["La", "2m", 0.3738, 0, 0.2487], ["La", "2n", 0.3766, 0.5, 0.2501], ["La", "4o", 0.1288, 0.2458, 0.7717], ["Ru", "1a", 0, 0, 0], ["Rh", "1b", 0, 0.5, 0], ["Pt", "2l", 0.5, 0.2505, 0.5]], "relaxed_in": "r²SCAN", "starting_structure": "a calculated one from the Alexandria database"}, "values": {"filled_shells": {"La 5d": {"electrons_per_atom": 2.1, "centre_eV": -1.8, "lower_mark_eV": -4.0, "upper_mark_eV": -0.2}, "La 4f": {"electrons_per_atom": 0.2, "centre_eV": -2.16, "lower_mark_eV": -4.0, "upper_mark_eV": -0.2}, "Ru 4d": {"electrons_per_atom": 7.4, "centre_eV": -2.17, "lower_mark_eV": -2.6, "upper_mark_eV": -1.6}, "Rh 4d": {"electrons_per_atom": 8.3, "centre_eV": -2.84, "lower_mark_eV": -3.2, "upper_mark_eV": -2.4}, "Pt 5d": {"electrons_per_atom": 8.8, "centre_eV": -3.89, "lower_mark_eV": -4.2, "upper_mark_eV": -3.4}}, "states_at_the_fermi_level_per_eV_per_atom": 0.78, "mean_states_per_eV_per_atom_in_ranges_from_the_fermi_level": {"−1.5 to 0 eV": 0.7, "−0.3 to 0 eV": 0.83, "0 to 0.3 eV": 0.79, "0 to 1.5 eV": 1.37}, "shares_at_the_fermi_level_percent": {"La 5d": 73, "La 4f": 7, "Pt 5d": 2, "Ru 4d": 1, "Rh 4d": 1, "the rest": 15}, "states_at_the_fermi_level_per_eV_per_atom_of_its_element": {"La 5d": 0.86, "La 4f": 0.08, "Ru 4d": 0.14, "Rh 4d": 0.11, "Pt 5d": 0.09}}, "ground_state": {"method": "r²SCAN", "program": "our DFT code", "energy_above_hull_meV_per_atom": 54, "magnetic_order": "none"}, "notes_on_the_results": {"notes": ["Within 1.5 eV of the Fermi level the density of states, per eV and atom and averaged over about 0.1 eV, is highest (1.96) at the upper end of that range. Within 1.5 eV of the Fermi level it is lowest (0.42) at −0.65 eV."]}, "run_times": {"this_property": ["Our DFT code, r²SCAN single point with density of states (12 atoms, 120 k-points, 800-point k-mesh for the density of states): 84 s on 16 vCPUs (AMD EPYC)."]}}